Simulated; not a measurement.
{"formula": "W3Te2Se2S2", "space_group": "P3m1", "property": "band gap under pressure", "method": {"name": "r²SCAN+rVV10, from cells of slightly less and more volume with the shape and atoms relaxed, at 0 K", "program": "dft", "known_error": "In our tests of r²SCAN on nine mostly stiff crystals without moments, the gap's dE/d ln V was on average 1.0 eV from the measured one and its dE/dP 7 meV per GPa, though a soft crystal's error per GPa can be many times that."}, "notes": ["Its molecules, chains or layers are only weakly bound to one another, so the modulus, and any slope per GPa, is rough."], "caution": "Some of these results are doubtful; see the notes after them.", "structure": {"cell": {"a": 3.323, "c": 20.614}, "sites": [["W", "1a", 0, 0, 0], ["W", "1a", 0, 0, 0.3559], ["W", "1b", "1/3", "2/3", 0.6634], ["Te", "1b", "1/3", "2/3", 0.0916], ["Te", "1b", "1/3", "2/3", 0.9083], ["Se", "1a", 0, 0, 0.583], ["Se", "1a", 0, 0, 0.7438], ["S", "1b", "1/3", "2/3", 0.2824], ["S", "1b", "1/3", "2/3", 0.4293]], "relaxed_in": "r²SCAN+rVV10", "starting_structure": "a calculated one from the Alexandria database"}, "values": {"gap_slope_with_pressure_meV_per_GPa": 1.1, "gap_slope_with_log_volume_eV": -0.04, "least_direct_gap_slope_with_log_volume_eV": -1.33, "hydrostatic_bulk_modulus_GPa": 34.5}, "ground_state": {"method": "r²SCAN+rVV10", "program": "dft", "energy_above_hull_meV_per_atom": 81, "band_gap_eV": 0.06, "band_gap_with_spin_orbit_eV": 0.0, "magnetic_order": "none"}, "notes_on_the_results": {"notes": ["With 1% less and more volume (steps of 0.01 in ln V), and the shape and atoms relaxed, the pressure changes by +0.38 and −0.31 GPa, which is a bulk modulus of 34.5 GPa. Each 1% of volume changes a by 0.11% and c by 0.77%.", "The r²SCAN+rVV10 gap changes by 0 meV when squeezed and by 0 meV when stretched, so dE/d ln V is −0.04 eV and dE/dP is 1.1 meV per GPa.", "The least direct gap changes by +13 meV when squeezed and by −14 meV when stretched, so its dE/d ln V is −1.33 eV and its dE/dP is 38.6 meV per GPa.", "Its elastic constants didn't settle whether the structure is mechanically stable, and these results are for it with its symmetry kept.", "A slope of under 1 eV in the volume is within the method's error, so even its sign is unsure.", "Spin–orbit coupling closes the gap in r²SCAN+rVV10, so these values, which leave it out, may be far off.", "The remaining notes are on the crystal's structure and ground state.", "In r²SCAN+rVV10, a gap as narrow as this crystal's is often half the real one, or less.", "Spin–orbit coupling takes the ground state's density of states at the Fermi level from 0.00 to 0.04 per eV per atom."]}, "run_times": {"this_property": ["r²SCAN+rVV10 relaxation in a fixed cell, 5 runs (9 atoms, 450 k-points): from 16 s (1 step) to 54 s (6 steps) on 16 vCPUs, summing to 2.4 min.", "r²SCAN+rVV10 single point with band energies, 3 runs (9 atoms, 288 k-points, bands at 175 k-points): 11 to 32 s each on 16 vCPUs, summing to 72 s.", "Together these used 57 vCPU-minutes."]}}